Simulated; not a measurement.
{"formula": "CsLiCrO4", "space_group": "P2_1/c", "property": "electronic permittivity and Born charges", "method": {"name": "HSE06 perturbation theory, with the ions held, on the structure from r²SCAN", "program": "dft", "known_error": "In our tests of HSE06 on 19 crystals without moments, the electronic permittivity was typically 2% from the measured one, and at worst 35% too low."}, "notes": ["The indices and the reflectance, at normal incidence, hold well below the gap and above the vibrations, and the polarisability is by Clausius and Mossotti's relation. A single permittivity is a mean over directions, and the single index and the reflectance follow from the mean electronic permittivity. The principal indices are listed lowest first, and the birefringence is their spread.", "Tensors have x along a and y in the plane of a and b, and a Born tensor is that of the atom at its site's listed position, with a row for each direction of the field. An element's sites are numbered in the structure's order.", "The structure's stability wasn't tested in HSE06.", "The remaining notes are on the crystal's structure and ground state.", "In a chromate or an alkali metal's vanadate, the gap in r²SCAN can be too wide, as four were by 15 to 23% in our tests."], "values": {"electronic_permittivity": 2.69, "refractive_index": 1.64, "principal_refractive_indices": [1.633, 1.637, 1.65], "birefringence": 0.018, "reflectance_below_the_gap": 0.059, "electronic_polarisability_Å3_per_formula_unit": 10.5, "electronic_permittivity_tensor": [[2.67, 0, -0.02], [0, 2.68, 0], [-0.02, 0, 2.71]], "born_charges_e": [{"site": "Cs", "mean": 1.35, "tensor": [[1.29, 0, 0.06], [0, 1.42, -0.02], [-0.13, -0.04, 1.34]]}, {"site": "Li", "mean": 1.31, "tensor": [[1.37, 0.06, -0.22], [0.08, 1.21, 0.23], [0.22, -0.03, 1.35]]}, {"site": "Cr", "mean": 3.06, "tensor": [[3.05, 0.03, -0.08], [0, 2.98, 0.28], [0, 0.01, 3.14]]}, {"site": "O1", "mean": -1.43, "tensor": [[-1.54, -0.26, -0.87], [-0.17, -0.86, -0.37], [-1.01, -0.43, -1.87]]}, {"site": "O2", "mean": -1.38, "tensor": [[-0.69, 0.04, 0.01], [0.08, -2.75, 0.11], [0, 0.09, -0.69]]}, {"site": "O3", "mean": -1.48, "tensor": [[-0.98, -0.26, 0.68], [-0.24, -1.04, 1.0], [0.59, 0.71, -2.43]]}, {"site": "O4", "mean": -1.43, "tensor": [[-2.49, -0.65, 0.42], [-0.61, -0.95, 0.1], [0.32, 0.08, -0.84]]}]}, "structure": {"cell": {"a": 5.593, "b": 9.068, "c": 11.186, "beta": 120.21}, "sites": [["Cs", "4e", 0.0466, -0.0015, 0.274], ["Li", "4e", 0.3518, 0.1865, 0.0909], ["Cr", "4e", 0.3153, 0.7062, 0.5722], ["O", "4e", 0.0058, 0.7438, 0.949], ["O", "4e", 0.3334, 0.5264, 0.5793], ["O", "4e", 0.3699, 0.7293, 0.221], ["O", "4e", 0.4531, 0.2286, 0.4632]], "relaxed_in": "r²SCAN", "starting_structure": "a calculated one from the Materials Project"}, "ground_state": {"method": "r²SCAN", "program": "dft", "energy_above_hull_meV_per_atom": 0, "magnetic_order": "none"}, "run_times": {"this_property": ["HSE06 single point (28 atoms, 6 k-points): 22 s on 16 vCPUs (Intel Xeon).", "HSE06 DFPT permittivity and Born charges with their ground state (28 atoms, 6 k-points, further k-points of its own for the field's response): 2.6 min on 16 vCPUs (Intel Xeon).", "Together these used 47 vCPU-minutes."]}}